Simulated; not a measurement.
{"formula": "CaZnGe", "space_group": "P6_3/mmc", "property": "Seebeck coefficient against doping and temperature", "of": {"carriers": "holes"}, "method": {"name": "Boltzmann equation at a constant relaxation time, on r²SCAN's bands with spin–orbit coupling", "program": "The DFT code and BoltzTraP2 26.3.1", "known_error": "In our tests on six undoped semimetals at 300 K, it had the wrong sign in four, and missed the measured coefficients by 9 to 177 μV/K. In later tests with the DFT code on ScAs and WSi₂, whose bands overlap by over 1 eV, it had the right signs, and missed their small coefficients by up to 7 μV/K. Our only test on a doped crystal whose bands overlap by over 0.1 eV in r²SCAN was Cu₃SbSe₄, which is really a semiconductor, and there it missed measured coefficients by up to 340 μV/K. Our checks add no k-points between the lines that a note describes, so a value can occasionally be off by several times what they show, above all where many bands cross near an edge, as in a supercell."}, "notes": ["Each mass is that of one parabolic band with as many holes and the same conductivity or Seebeck coefficient. Those are of the holes alone, and count the undoped crystal's own among them.", "The values without an axis are for grains of all orientations side by side.", "While one sign of carrier conducts, the coefficient depends on how the relaxation time changes with energy, and not on its length. The second set of values has scattering in proportion to the density of states, which in doped crystals missed measurements by more, nearly always falling short, and sometimes had the wrong sign. Among undoped semimetals it had the measured sign in CoSi, NbP, NbAs, TaAs and ScAs, but on r²SCAN's bands not in Fe₂VAl.", "Doping only moves the Fermi level in the static crystal's bands, which is crude at 10²¹ per cm³. Phonon drag and polarons are left out, and whether the crystal can be so doped or so heated isn't calculated."], "caution": "Some of these results are doubtful; see the notes after them.", "structure": {"cell": {"a": 4.256, "c": 8.267}, "sites": [["Ca", "2a", 0, 0, 0], ["Zn", "2c", "1/3", "2/3", 0.25], ["Ge", "2d", "1/3", "2/3", 0.75]], "relaxed_in": "r²SCAN", "starting_structure": "a calculated one from the Materials Project"}, "values": {"net_doping_per_cm3": [1e+18, 1e+19, 1e+20, 1e+21], "seebeck_coefficient_microvolt_per_K": {"300 K": [-24, -22, -6, 12], "600 K": [-27, -25, -6, 25], "900 K": [-25, -23, -8, 39]}, "seebeck_coefficient_with_scattering_by_density_of_states_microvolt_per_K": {"300 K": [105, 105, 89, -5], "600 K": [84, 83, 69, -11], "900 K": [66, 65, 57, -14]}, "seebeck_coefficient_by_axis_microvolt_per_K": {"a": {"300 K": [0, 1, 12, 12], "600 K": [4, 6, 19, 25], "900 K": [8, 9, 20, 39]}, "c": {"300 K": [-112, -112, -102, null], "600 K": [-154, -153, -139, null], "900 K": [-168, -167, -156, null]}}, "conductivity_over_relaxation_time_1e18_per_ohm_m_s": {"300 K": [29, 29, 28, 80], "600 K": [35, 35, 35, 79], "900 K": [43, 43, 43, 78]}, "conductivity_over_relaxation_time_by_axis_1e18_per_ohm_m_s": {"a": {"300 K": [34, 34, 35, 110], "600 K": [42, 42, 44, 110], "900 K": [53, 53, 54, 110]}, "c": {"300 K": [18, 18, 13, null], "600 K": [21, 20, 17, null], "900 K": [24, 24, 21, null]}}, "undoped_seebeck_coefficient_microvolt_per_K": {"300 K": -24, "600 K": -27, "900 K": -25}, "undoped_seebeck_coefficient_with_scattering_by_density_of_states_microvolt_per_K": {"300 K": 105, "600 K": 84, "900 K": 66}, "undoped_seebeck_coefficient_by_axis_microvolt_per_K": {"a": {"300 K": 0, "600 K": 4, "900 K": 8}, "c": {"300 K": -112, "600 K": -154, "900 K": -168}}, "undoped_conductivity_over_relaxation_time_1e18_per_ohm_m_s": {"300 K": 29, "600 K": 35, "900 K": 43}, "undoped_conductivity_over_relaxation_time_by_axis_1e18_per_ohm_m_s": {"a": {"300 K": 34, "600 K": 42, "900 K": 53}, "c": {"300 K": 18, "600 K": 21, "900 K": 24}}, "undoped_carriers_of_each_sign_per_cm3": {"300 K": 1.6e+20, "600 K": 2.1e+20, "900 K": 2.7e+20}, "fermi_level_below_the_valence_band_top_eV": {"300 K": [0.39, 0.4, 0.42, 0.86], "600 K": [0.43, 0.43, 0.46, 0.86], "900 K": [0.47, 0.48, 0.5, 0.84]}, "conductivity_mass_in_electron_masses": {"300 K": [0.22, 0.22, 0.22, 0.35], "600 K": [0.23, 0.23, 0.23, 0.36], "900 K": [0.25, 0.25, 0.25, 0.36]}, "seebeck_mass_in_electron_masses": {"300 K": [0.35, 0.35, 0.36, 0.39], "600 K": [0.36, 0.36, 0.37, 0.41], "900 K": [0.37, 0.38, 0.38, 0.45]}, "highest_power_factor_over_relaxation_time_1e10_W_per_m_K2_s": {"300 K": 2.1, "600 K": 6.1, "900 K": 12}, "doping_at_that_power_factor_per_cm3": {"300 K": 3e+20, "600 K": 5e+20, "900 K": 1e+21}, "seebeck_coefficient_at_that_power_factor_microvolt_per_K": {"300 K": 23, "600 K": 34, "900 K": 39}, "overlap_of_these_bands_eV": 0.43}, "ground_state": {"method": "r²SCAN", "program": "dft", "energy_above_hull_meV_per_atom": 0, "magnetic_order": "none"}, "notes_on_the_results": {"notes": ["The undoped crystal's own electrons and holes change the coefficient by 10 μV/K or more up to 10²⁰ per cm³ at 300 K, up to 10²⁰ at 600 K and up to 10²⁰ at 900 K, and the second set's often at heavier doping and lower temperature too. Those values, of which some even have their sign reversed, hang on the overlap, and on giving electrons and holes the same relaxation time. r²SCAN can close a real gap. HSE06 gives these bands no gap.", "The bands have an overlap of 0.43 eV, against an overlap of 0.35 eV without spin–orbit coupling. A narrow gap or an overlap can change much with the method, and these results with it.", "Within 0.3 eV of their top, the valence bands have maxima at Γ (one valley) and at Γ (one valley, 0.14 eV lower).", "The sums count the calculated bands' states within 1.2 eV of the band edges, with BoltzTraP2's limit on the Fermi function's argument (fd._FD_XMAX) set to 60. For the second set, our script finds the mean squared velocity at each energy in bins of 0.005 meV, on up to eight randomly shifted k-meshes.", "BoltzTraP2 interpolated the bands from 3,565 k-points that symmetry leaves distinct, and misses further points near the edges by about 3 meV. The crystal's lattice planes lie up to 8.3 Å apart, so each k-point near a band edge was put on a line of 20 across the zone, at right angles to those planes. As a check, the sums were repeated with lines of half as many, and with a Fourier series that is smoother from one line to the next, and on a coarser mesh of the interpolated bands, each time with other random shifts. That changes the given tables of Seebeck coefficients and conductivities by 3% or less, with a coefficient's size taken as at least 86 μV/K and at most 500. Any that it changes by over 5%, or doesn't give, is null, as is an axis's coefficient wherever its conductivity is. So is any mass or power factor that rests on one, or itself changes by over 10%, or whose best doping isn't settled.", "If the real crystal has a gap, even HSE06 may leave it too narrow or closed, since the structure was relaxed without one, which can move the bonds that set it.", "The undoped values hang on the overlap, and the coefficient above all on the assumption that electrons and holes have the same relaxation time. At 300, 600 and 900 K the two sets disagree even in its sign, so the bands alone don't settle it.", "The highest power factor is sought among the dopings of 10¹⁷ to 10²¹ per cm³ that give the coefficient the carriers' own sign, and leave the Fermi level within 0.5 eV of the overlap. At 900 K it is still rising at one of those limits. At 300, 600 and 900 K its coefficient is under 100 μV/K in size, so the carriers' own conduction of heat would leave a poor thermoelectric.", "The remaining notes are on the crystal's structure and ground state.", "Learned potentials relaxed some other structures of this formula and put them higher, and DFT didn't calculate them, so one may still be lower."]}, "run_times": {"this_property": ["r²SCAN+SOC single point with band energies, 4 runs (6 atoms, 500 k-points): from 10 s (bands at 36 k-points) to 30 s (bands at 250 k-points) on 16 vCPUs (AMD EPYC), summing to 86 s.", "r²SCAN+SOC single point with band energies, 12 runs (6 atoms, 500 k-points): from 66 s (bands at 242 k-points) to 3.9 min (bands at 241 k-points) on 4 vCPUs (Intel Xeon), summing to 31 min.", "BoltzTraP2, band interpolation and Boltzmann transport, 3 runs (6 atoms, 9 bands): from 3.1 min (2,960 irreducible k-points) to 5.3 min (3,565 irreducible k-points) on 16 vCPUs (AMD EPYC), summing to 13 min.", "BoltzTraP2, band interpolation and Boltzmann transport (6 atoms, 9 bands, 3,565 irreducible k-points): 2.1 min on 4 vCPUs (AMD EPYC).", "BoltzTraP2, band interpolation and search for valleys (6 atoms, 9 bands, 674 irreducible k-points): 34 s on 4 vCPUs (Intel Xeon).", "Together these used 6.1 vCPU-hours."]}}